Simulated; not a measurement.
{"formula": "CuCoMn4S8", "space_group": "F-43m", "property": "optical response and colour of a metal", "method": {"name": "r²SCAN", "program": "dft", "known_error": "In our tests on 21 metals, its reflectance near 633 nm missed the measured one by 4 percentage points in the median, but by 19 to 28 in copper, TiN and AuAl₂, and in an earlier test by 38 in VN."}, "notes": ["The spectrum is that of independent particles, without local fields or spin–orbit coupling. The free electrons' damping isn't calculated, but taken as 0.1 eV. The transitions between bands are smeared by 0.1 eV, and their lifetimes, which would smooth peaks and dips, are left out.", "A reflectance is a flat surface's at normal incidence, and the colour is that of its mirror reflection in daylight. They and ε are means over polarisations. The film is free-standing and has that mean ε, and the sunlight is AM1.5G. The sphere is far smaller than the wavelength, and a value for a range is a mean over photon energy. The dip is the lowest clear local minimum from 390 to 750 nm, and its place is only rough.", "These are the figures of the magnetic order that is given, and can change much with that order. The plasma energy and colour can be far off if the moments are false.", "The lowest plasmon is taken as the first energy at which ε₁ rises through zero with an ε₂ under 2, or under 5 if that zero is sharp. The strongest peak of energy loss can lie far higher. Over 8 eV ε₁ often grazes zero, so the plasmon can be many eV wide, and another zero could have counted. Its energy hasn't been tested against measurement.", "The remaining notes are on the crystal's structure and ground state.", "Without a U, r²SCAN can turn an insulating sulfide or selenide with moments into a metal, as r²SCAN did GaV₄S₈ in our tests, though most such metals had no gap in HSE06 either.", "r²SCAN can give a metal moments that are too large, or that the real one lacks, and can choose the wrong order."], "structure": {"cell": {"a": 9.899}, "sites": [["Cu", "4a", 0, 0, 0], ["Co", "4c", 0.25, 0.25, 0.25], ["Mn", "16e", 0.6254, 0.6254, 0.6254], ["S", "16e", 0.38, 0.38, 0.38], ["S", "16e", 0.8687, 0.8687, 0.8687]], "relaxed_in": "r²SCAN", "starting_structure": "a calculated one, made by putting other elements into a structure from the Materials Project or the Crystallography Open Database and relaxing it with the learned potential PET-OMat"}, "values": {"unscreened_plasma_energy_of_free_electrons_eV": 2.03, "lowest_plasmon_eV": 20.53, "interband_onset_eV": null, "reflectance_percent": {"450 nm": 35, "550 nm": 33, "633 nm": 30, "650 nm": 31}, "permittivity_at_633_nm": {"ε1": 4.4, "ε2": 7.3}, "dip_in_reflectance": {"wavelength_nm": 620, "reflectance_percent": 30}, "interband_ε2": {"0.5 eV": 51, "0.75 eV": 22, "1 eV": 12, "1.25 eV": 8.9, "1.5 eV": 7.1, "2 eV": 7.2, "3 eV": 8.9, "5 eV": 5.2}, "colour_CIELAB": {"L*": 64, "a*": -2, "b*": -3, "C*": 4}, "sunlight_absorbed_by_an_opaque_piece_percent": 59, "daylight_through_a_10_nm_film_percent": 45, "absorption_of_a_small_sphere_in_water_um2_per_um3": {"400 to 700 nm": 17, "700 to 1350 nm": 12}, "mean_interband_ε2_from_800_to_2500_nm": 17}, "ground_state": {"method": "r²SCAN", "program": "dft", "energy_above_hull_meV_per_atom": 5, "magnetic_order": "ferrimagnetic"}, "notes_on_the_results": {"notes": ["The mean ε₁ first rises through zero at 1.33 eV, but with an ε₂ of 8.0 that is too damped to count as a plasmon. The lowest zero that is sharp, or has little loss, is the plasmon at 20.53 eV.", "Up to 8 eV, the mean ε₂ of the transitions between bands has a local peak of 10 at 2.8 eV. It is already over 1 at 0.3 eV, the lowest energy that is looked at, so no onset is given. A clear window, in which it stays under 1 just above the plasmon, is looked for only where the plasmon lies under 5 eV.", "Between 0.5 and 5 eV, a small sphere of it in water absorbs with its most prominent peak at 4.24 eV, where its cross-section for each volume is 47 μm² per μm³ and ε is 1.2 + 5.7i. By 5 eV that cross-section has risen further, to 73. The sphere's plasmon needs ε₁ near −3.5 and a small ε₂."]}, "run_times": {"this_property": ["r²SCAN single point with independent-particle optics (14 atoms, 7×7×7 k-mesh, 176 bands, k·p interpolation between the k-points, spin-polarised): 2.5 min on 4 vCPUs (AMD EPYC)."]}}